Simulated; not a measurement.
{"formula": "Sr2CaTeO6", "space_group": "R-3", "property": "electric field gradients and quadrupole couplings", "method": {"name": "r²SCAN", "program": "dft", "known_error": "In our tests on 74 crystals, 83 quadrupole couplings of various elements lay typically 10% from the measured ones, and within 25% four times in five, though small ones can be far off."}, "notes": ["The gradients are for atoms at rest. Vzz is the tensor's principal value of largest size. A coupling is the size of eQVzz/h, for the isotope's tabulated quadrupole moment Q (Stone, IAEA, INDC(NDS)-0833, 2021).", "Spin–orbit coupling is left out, which can move the gradients at and beside Te. In our tests it moved some heavy elements' by next to nothing, and Bi's in Bi₂Se₃ by over half.", "The remaining notes are on the crystal's structure and ground state.", "The gap in r²SCAN is typically 20 to 30% too narrow, by our tests."], "values": {"sites": {"Sr": {"Vzz_1e21_V_per_m2": 4.87, "asymmetry": 0.0, "isotope": "87Sr", "quadrupole_coupling_size_MHz": 36.0, "highest_NQR_line_MHz": 5.99}, "Ca": {"Vzz_1e21_V_per_m2": 1.23, "asymmetry": 0.0, "isotope": "43Ca", "quadrupole_coupling_size_MHz": 1.22, "highest_NQR_line_MHz": 0.261}, "Te": {"Vzz_1e21_V_per_m2": 0.123, "asymmetry": 0.0}, "O": {"Vzz_1e21_V_per_m2": 9.66, "asymmetry": 0.16, "Vzz_axis": "towards a neighbouring Te", "isotope": "17O", "quadrupole_coupling_size_MHz": 5.98, "highest_NQR_line_MHz": 1.78}}}, "structure": {"cell": {"a": 5.869, "c": 14.03}, "sites": [["Sr", "6c", 0, 0, 0.2542], ["Ca", "3a", 0, 0, 0], ["Te", "3b", 0, 0, 0.5], ["O", "18f", 0.0339, 0.4475, 0.2457]], "relaxed_in": "r²SCAN", "starting_structure": "a calculated one from the Open Quantum Materials Database"}, "ground_state": {"method": "r²SCAN", "program": "dft", "energy_above_hull_meV_per_atom": 7, "magnetic_order": "none"}, "notes_on_the_results": {"notes": ["By Löwdin's projections, O's p orbital along the axis of Vzz holds 1.51 electrons, and the two across it 1.77 each on average. These counts move charge from anions to cations, so they compare only between sites with like neighbours, and to about 0.03 electron. In our tests such counts followed large changes of a gradient, but not always those of about 10%.", "The remaining notes are on the crystal's structure and ground state.", "The crystal lies 7 meV per atom above another structure of this formula, a measured one (COD 1536761) in space group P2_1/c."]}, "run_times": {"this_property": ["r²SCAN single point with electric field gradients (10 atoms, 7×7×7 k-mesh): 8 s on 4 vCPUs (AMD EPYC).", "r²SCAN single point (10 atoms, 7×7×7 k-mesh): 11 s on 4 vCPUs (AMD EPYC).", "Together these used 76 vCPU-seconds."]}}